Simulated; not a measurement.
{"material": "amorphous Sn₆₂In₃₈ oxide", "nominal_atomic_percent": {"In": 13.52, "O": 64.41, "Sn": 22.06}, "how_its_cells_were_made": "The learned potential PET-MAD-S 1.6 cooled 6 melts of about 103 atoms (starting temperature 3400 to 3700 K) at 75 to 82 K/ps, with its pressure corrected to DFT's, to 45% of their starting temperature, and then to 300 K in a few ps. VASP, in r²SCAN+rVV10 without spin, then relaxed each glass's atoms and volume at 0 K. Springs kept the hot anions from pairing. So fast a quench leaves more disorder than a real glass has, and the composition may really crystallise or unmix.", "cell": "Number 6 of 6. One cell's values scatter about the glass's.", "atoms_in_the_cell": {"In": 14, "O": 67, "Sn": 23}, "structure": {"method": "A learned potential's quench, last relaxed in r²SCAN+rVV10 by our DFT code.", "cubic_cell_side_angstrom": 10.931, "positions_angstrom": {"In": [[3.71, 7.93, 0.64], [4.97, 0.68, 5.81], [0.77, 2.21, 9.02], [3.5, 1.35, 10.56], [4.73, 2.5, 2.44], [9.18, 4.61, 9.64], [6.65, 2.16, 10.37], [7.88, 6.01, 6.73], [3.34, 5.4, 3.33], [1.29, 1.99, 3.3], [7.16, 9.85, 0.61], [0.85, 6.16, 1.07], [2.49, 9.31, 5.31], [7.81, 0.55, 3.83]], "O": [[10.75, 7.97, 1.3], [4.67, 9.14, 2.11], [10.87, 1.78, 4.95], [10.46, 10.62, 1.67], [0.41, 5.28, 2.97], [7.6, 8.55, 2.33], [4.24, 10.22, 4.4], [7.73, 5.04, 2.85], [0.24, 4.2, 9.24], [5.11, 6.66, 2.69], [9.49, 7.28, 5.96], [8.63, 2.95, 10.88], [2.14, 3.75, 4.22], [1.09, 7.89, 4.35], [7.79, 0.56, 1.72], [7.06, 4.11, 6.07], [4.45, 2.67, 6.61], [0.39, 9.19, 9.55], [9.26, 9.95, 7.58], [4.99, 3.48, 9.53], [3.57, 10.2, 7.2], [4.74, 0.76, 1.29], [1.36, 2.74, 7.01], [8.49, 2.57, 3.37], [5.03, 7.93, 8.12], [10.04, 1.63, 7.59], [5.26, 4.22, 3.49], [10.3, 6.67, 9.0], [4.72, 6.25, 10.58], [3.87, 4.34, 1.34], [9.69, 4.51, 4.75], [5.6, 5.71, 7.45], [9.53, 7.18, 3.36], [6.87, 9.71, 4.51], [9.73, 5.43, 0.83], [3.65, 5.41, 5.44], [0.84, 5.27, 6.33], [10.72, 2.66, 1.95], [7.77, 7.58, 8.21], [0.98, 10.05, 6.61], [2.37, 3.0, 10.2], [7.17, 6.39, 0.46], [6.29, 3.25, 1.19], [4.01, 7.88, 5.24], [2.04, 9.32, 1.39], [5.12, 0.73, 9.54], [7.23, 5.04, 9.09], [2.05, 0.96, 1.25], [7.82, 0.33, 9.94], [1.98, 6.09, 10.24], [6.07, 1.72, 4.27], [8.69, 8.58, 10.71], [1.95, 0.41, 9.35], [6.24, 10.7, 7.28], [3.3, 1.53, 3.57], [1.58, 10.49, 3.73], [3.32, 9.21, 9.86], [6.84, 7.13, 5.01], [5.92, 8.79, 10.3], [3.0, 5.04, 8.03], [2.11, 7.59, 7.53], [8.39, 0.84, 5.85], [7.21, 2.4, 8.31], [2.57, 6.78, 1.99], [9.29, 4.53, 7.43], [10.6, 1.01, 10.35], [9.75, 9.89, 4.33]], "Sn": [[5.88, 3.75, 7.73], [9.43, 1.42, 0.93], [10.3, 0.14, 6.03], [10.85, 6.27, 4.75], [7.0, 3.61, 4.21], [8.37, 8.33, 4.54], [1.07, 5.86, 8.35], [3.36, 10.69, 2.5], [9.48, 8.46, 8.9], [5.98, 5.21, 1.6], [8.0, 0.63, 7.9], [0.91, 10.52, 0.15], [2.77, 3.8, 6.14], [8.81, 7.25, 1.35], [0.31, 9.13, 2.89], [1.98, 9.53, 8.34], [3.97, 6.74, 6.91], [5.03, 9.85, 8.73], [10.4, 3.34, 6.31], [6.33, 6.87, 9.45], [9.61, 4.21, 2.65], [3.47, 4.65, 10.23], [5.46, 8.32, 3.85]]}}, "density": {"method": "The volume that VASP's r²SCAN+rVV10 gave after the learned potential's quench.", "known_error": "It was 4% from the measured density (root mean square) in 45 oxide glasses and dense films.", "g_per_cm3": 6.88}, "thermal_conductivity": {"method": "Calculated by the harmonic theory of Allen and Feldman, in r²SCAN+rVV10 without spin, by our plane-wave PAW DFT code. That relaxed the cell's atoms again at its volume, to 0.003 eV/Å, and found its force constants by perturbation theory, at 500 eV and Γ. They were interpolated to 4×4×4 wavevectors, with the long-ranged forces of the Born charges. A mode's diffusivity sums its couplings to the others by the heat flux, and we gave that sum's delta function a Gaussian's standard deviation of 1 meV, which is four spacings of the lower half of the modes. The modes have Bose–Einstein statistics, and the structure is frozen at every temperature. Anharmonicity, the long free paths of sound waves, any electrons' heat and a film's interfaces are left out.", "known_error": "It usually reads low, and it failed its check on films. For about 55 bulk oxide glasses at room temperature, it gave a median 0.8 of the measured value, and 0.65 to 1.1 for eight in ten. About a quarter of those were measured as diffusivities, which we multiplied by our own heat capacities. For 19 oxide and nitride films the median was 0.8 too, but that range was 0.5 to 1.6, and it predicted the changes between one laboratory's films no better than assuming none. In–Zn and In–Ga–Zn oxides read 0.45 to 0.75, and no oxide of Hf or Zr could be checked. Other temperatures are nearly unchecked, and the cold values can be much lower still, as Si₃N₄'s was at 100 K.", "at_300_k_w_per_m_k": 0.848, "along_x_y_and_z_at_300_k_w_per_m_k": [0.875, 0.873, 0.798], "by_temperature_w_per_m_k": {"100 K": 0.454, "150 K": 0.608, "200 K": 0.718, "250 K": 0.795, "300 K": 0.848, "400 K": 0.914, "500 K": 0.95, "600 K": 0.971}}, "dielectric_response": {"method": "Perturbation theory in r²SCAN+rVV10 by our DFT code, on a shifted 2×2×2 mesh, with the ions' part from the harmonic modes at Γ. One soft mode can dominate that part in a cell.", "known_error": "These weren't themselves checked against measurements. In 356 oxide cells both constants were a median 2% above those of a method in VASP, whose static constant erred by about 25% against measured oxides. That one was 1.6 to 1.8 times too high for five of nine films with much La or Zr, and only 0.4 to 0.6 of the four highest measured constants, those of Nb₂O₅, SrTa₂O₆, LaLuO₃ and a bismuth borate.", "electronic_dielectric_constant": 4.5, "static_dielectric_constant": 18.0, "mean_born_charges_e": {"In": 3.41, "O": -2.13, "Sn": 4.13}}, "run_times": ["r²SCAN+rVV10 relaxation, perturbation theory with a field and Allen–Feldman sums in our DFT code (104 atoms): 666 s on 16 vCPUs (AMD EPYC)."]}